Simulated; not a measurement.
{"property": "XPS core-level shifts at a defect", "host": "4H-SiC", "formula": "SiC", "space_group": "P6_3mc", "defect": "an interstitial Si", "symbol": "Si_i(+2)", "charge": 2, "series": ["Core-level shifts of the host's atoms around native defects in 4H-SiC"], "method": "Every value is calculated by DFT, and not measured, in the plane-wave PAW program VASP 6.6.1. The cell has 160 sites, on a lattice from r²SCAN in our DFT code, with one mean-value k-point, a cutoff of 410 eV and the PAW files C and Si_GW. The start is the lowest state of this charge in an earlier search of many sites, shapes and spins, in r²SCAN and HSE06. Its relaxation is in the meta-GGA r²SCAN, as a closed shell. That state's bonds, charges and core levels are used to choose at most three atoms, within 5.5 Å of the defect. On that structure, r²SCAN, the screened hybrid HSE06 and the GGA PBEsol give each one's binding energy as the difference of two total energies (ΔSCF), without and with a whole core hole. Its electron leaves the cell, the valence electrons relax, and the atoms and the other core electrons are held. The hole has no spin, and there is no spin–orbit coupling. Such an energy holds a constant of the PAW file, so only its shift is given, from a reference in the same supercell. Our own code aligns each cell with the perfect one by its far atoms' core levels, and takes out the potential of a charged defect's images, as Kumagai and Oba's point charges (Phys. Rev. B 89, 195205) in the crystal's calculated static permittivity. Bader charges are from critic2, with the smooth valence density summed in the whole density's basins, so they can differ from all-electron ones. The warm-ups start from neutral atoms' density, which in a charged cell draws a harmless warning from VASP's mixer (BRMIX).", "definitions": "A positive shift is to a higher binding energy. It's that between two peaks of one sample, with one Fermi level, in the limit of few defects. A defect that moves the Fermi level also moves all the peaks together, which isn't counted. A charged defect's own potential is counted, with no screening by free carriers or by a nearby defect of the other sign. The initial-state part is from the Kohn–Sham core level in the ground state, and the screening part is the rest, which is negative where the electrons screen the hole better than at the reference. The final state is the one that an SCF with a closed shell reached, and there are no satellites, widths or intensities. Few atoms lie beside a dilute defect, so a shift doesn't show that its peak could be seen. A small v is a vacancy.", "lab_check": "This method missed its lab check, whose mark was a mean miss of 25%. On 36 shifts of a host's atom with one or two known bonds changed, r²SCAN's mean miss was 0.63 eV, or 56% of the measured shifts' mean size (59% in HSE06 and 52% in PBEsol). Of the 34 that were measured at 0.3 eV or more, it gave 33 the right sign and 1 almost no shift, but it gave the smaller shift of Si–H in silicon the wrong sign. All are lines of O, C, Si, Ge or As, so no metal's line was checked, and none was measured at a lone defect in a bulk crystal. They are of the same bond at a surface, at an interface or in a film, where its strain, screening and charge differ. Our shift was too large in 13 of the 14 where our defect was charged (mostly O–H), and too small in 15 of the 22 where it was neutral. On 6 shifts between two forms of a guest, mostly in heavily doped or implanted samples, r²SCAN's mean miss was 2.55 eV (89%), with every sign right. Most of that miss is from two shifts in SiO₂ between forms of opposite charge, which it made about 2.5 times too large.", "known_error": "In our tests in r²SCAN, a cell about twice as large moved 35 shifts at 16 charged defects by a mean 0.02 eV (1.5% of their mean size) and at most 0.08, and 12 shifts at 6 neutral ones by a mean 0.04 eV (6%) and at most 0.15, at a deep defect in silicon. A cutoff of 600 eV with harder PAW files for the light elements moved 20 shifts by a mean 0.01 eV (0.7%). Like atoms' core levels in the perfect cells differ by up to 0.04 eV, and mostly by under 0.01, so a shift of under 0.1 eV means little. Searching 47 defects again, with three times the random moves, found a state that was over 0.1 eV lower at 5 of their 154 stable charges (3%), all in oxides.", "notes": ["In our tests on a few gas molecules, the frozen core of this PAW file for Si made Si 2p shifts about 10% larger than all-electron ΔSCF's in PySCF with bonds to F or Cl, and about 20% with bonds to O."], "lines": [{"line": "Si 2p", "atom": "Si1", "which": "part of the defect itself, on no site of Si's own or sharing one", "neighbours_in_r²SCAN": "3 C at 1.86 Å and 6 Si at 2.30 to 2.36 Å", "Bader_charge_in_r²SCAN_e": 1.63, "against": "the mean line of Si's sites in the perfect crystal", "shift_eV": {"r²SCAN": 0.86, "HSE06": 0.9, "PBEsol": 0.85}, "agreement_between_methods": "The three methods agree on the sign. They span 0.05 eV, or 6% of their mean size.", "parts_in_r²SCAN_eV": {"initial_state": 1.07, "screening": -0.21}, "alignment_and_images_included_in_r²SCAN_eV": 0.78, "reference_sites_in_r²SCAN": [{"share": 0.5, "neighbours": "4 C at 1.88 to 1.89 Å", "Bader_charge_e": 2.74, "shift_from_the_mean_eV": -0.02}, {"share": 0.5, "neighbours": "4 C at 1.89 to 1.90 Å", "Bader_charge_e": 2.73, "shift_from_the_mean_eV": 0.02}]}, {"line": "C 1s", "atom": "C3", "which": "the C whose bonds the defect changes most, or one of several such, which is on or near a site of its own, 1.9 Å from the nearest part of the defect", "neighbours_in_r²SCAN": "5 Si at 1.86 to 2.05 Å", "Bader_charge_in_r²SCAN_e": -2.84, "against": "the line of C on the same kind of site in the perfect crystal", "shift_eV": {"r²SCAN": 1.97, "HSE06": 1.98, "PBEsol": 1.89}, "shift_from_the_mean_line_of_all_its_sites_eV": {"r²SCAN": 1.94, "HSE06": 1.95, "PBEsol": 1.87}, "agreement_between_methods": "The three methods agree on the sign. They span 0.09 eV, or 5% of their mean size.", "parts_in_r²SCAN_eV": {"initial_state": 2.25, "screening": -0.28}, "alignment_and_images_included_in_r²SCAN_eV": 0.77, "reference_sites_in_r²SCAN": [{"is_this_atom's": true, "share": 0.5, "neighbours": "4 Si at 1.88 to 1.90 Å", "Bader_charge_e": -2.73, "shift_from_the_mean_eV": -0.03}, {"share": 0.5, "neighbours": "4 Si at 1.89 Å", "Bader_charge_e": -2.73, "shift_from_the_mean_eV": 0.03}]}, {"line": "Si 2p", "atom": "Si9", "which": "of the Si at and around the defect, the one with the largest initial-state shift, which is bonded to the defect's own Si", "neighbours_in_r²SCAN": "4 C at 1.82 to 2.00 Å and 1 Si at 2.36 Å", "Bader_charge_in_r²SCAN_e": 2.69, "against": "the line of Si on the same kind of site in the perfect crystal", "shift_eV": {"r²SCAN": 1.51, "HSE06": 1.55, "PBEsol": 1.46}, "shift_from_the_mean_line_of_all_its_sites_eV": {"r²SCAN": 1.49, "HSE06": 1.53, "PBEsol": 1.44}, "agreement_between_methods": "The three methods agree on the sign. They span 0.09 eV, or 6% of their mean size.", "parts_in_r²SCAN_eV": {"initial_state": 1.59, "screening": -0.08}, "alignment_and_images_included_in_r²SCAN_eV": 0.76, "reference_sites_in_r²SCAN": [{"is_this_atom's": true, "share": 0.5, "neighbours": "4 C at 1.88 to 1.89 Å", "Bader_charge_e": 2.74, "shift_from_the_mean_eV": -0.02}, {"share": 0.5, "neighbours": "4 C at 1.89 to 1.90 Å", "Bader_charge_e": 2.73, "shift_from_the_mean_eV": 0.02}]}], "structure_in_r²SCAN": {"shape": "One Si lies between the sites, with 3 C at 1.86 Å and 6 Si at 2.30 to 2.36 Å.", "largest_force_eV_per_Å": 0.02, "triplet_above_the_closed_shell_at_this_structure_and_k_point_eV": 1.6, "nearest_and_most_shifted_atoms": {"columns": "atom, x, y and z (Å from the defect's middle), Bader charge (e), and initial-state shift (eV; C 1s and Si 2p) from its own site in the perfect crystal, or for one of the defect's own atoms from its reference", "rows": ["Si1 0.000 0.000 0.000 +1.63 +1.07", "C2 -0.002 -1.756 0.600 -2.83 +2.25", "C3 -1.521 0.881 0.597 -2.84 +2.25", "C4 1.522 0.882 0.601 -2.84 +2.25", "Si5 -0.001 -1.787 -1.453 +2.67 +1.06", "Si6 1.551 0.897 -1.450 +2.67 +1.07", "Si7 -1.552 0.899 -1.454 +2.67 +1.06", "Si8 1.689 -0.969 1.332 +2.69 +1.59", "Si9 -1.690 -0.973 1.330 +2.69 +1.59", "Si10 0.002 1.950 1.331 +2.70 +1.59", "C11 1.590 -0.914 -2.010 -2.68 +0.83", "C12 -1.590 -0.914 -2.011 -2.68 +0.85", "C13 -0.001 1.839 -2.010 -2.69 +0.83", "C14 -1.552 -0.895 3.143 -2.74 +0.96", "C15 1.552 -0.893 3.144 -2.74 +0.96", "C16 0.002 1.792 3.143 -2.74 +0.95"]}, "primitive_cell_Å": ["3.0779 0.0000 0.0000", "-1.5390 2.6655 0.0000", "0.0000 0.0000 10.0772"], "supercell_matrix": [[0, 4, 0], [2, -1, -1], [-5, -2, 0]], "nearest_image_Å": 12.3}, "run_times": ["r²SCAN relaxation in VASP, with core levels and a triplet's single point (161 atoms): 700 s on 16 vCPUs (AMD EPYC).", "r²SCAN relaxation of the perfect cell in VASP, with core levels and Bader charges (160 atoms): 369 s on 16 vCPUs (AMD EPYC).", "r²SCAN single point in VASP, and its Bader charges in critic2, 2 runs (160 to 161 atoms): 228 to 255 s each on 16 vCPUs (AMD EPYC).", "r²SCAN single points without a core hole and with each, in VASP, from a semilocal warm-up, 3 runs (160 to 161 atoms): 379 to 1,020 s each on 16 vCPUs (AMD EPYC).", "HSE06 single point without a core hole, in VASP, from a semilocal warm-up, 2 runs (160 to 161 atoms): 532 to 651 s each on 16 vCPUs (AMD EPYC).", "HSE06 single point with a core hole, in VASP, from a semilocal warm-up, 7 runs (160 to 161 atoms): 397 to 883 s each on 16 vCPUs (AMD EPYC, Intel Xeon).", "PBEsol single points without a core hole and with each, in VASP, from a semilocal warm-up, 3 runs (160 to 161 atoms): 191 to 269 s each on 16 vCPUs (AMD EPYC).", "PBEsol single point without a core hole, in VASP, from a semilocal warm-up (160 atoms): 72 s on 16 vCPUs (AMD EPYC)."]}